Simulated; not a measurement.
{"formula": "Pd2In2Sn", "space_group": "Pmmn", "property": "Mössbauer parameters", "of": {"nucleus": "119Sn"}, "method": {"name": "r²SCAN", "program": "dft", "known_error": "In our tests its isomer shifts missed 27 measured ones by 0.12 mm/s on average, and its splittings were typically a quarter off, and too large for tin(II)."}, "notes": ["The parameters are for atoms at rest. Velocities are for the γ ray of 23.87 keV. The splitting has the sign of eQVzz, for the excited level's tabulated quadrupole moment Q of −132 mb (Stone, IAEA, INDC(NDS)-0833, 2021).", "The isomer shift is against CaSnO₃ or SnO₂, from the density at the nucleus by a straight line that is fitted to the measured shifts of 27 sites. How well it ranks similar crystals hasn't been tested.", "Spin–orbit coupling is left out, which can move the gradients at and beside In and Sn. In our tests it moved some heavy elements' by next to nothing, and Bi's in Bi₂Se₃ by over half."], "values": {"sites": {"Sn": {"isomer_shift_mm_per_s": 1.95, "quadrupole_splitting_mm_per_s": -0.65, "Vzz_1e21_V_per_m2": 7.23, "asymmetry": 0.73, "Vzz_axis": "along b"}}}, "structure": {"origin_choice": 2, "cell": {"a": 4.568, "b": 4.59, "c": 9.704}, "sites": [["Pd", "2a", 0.25, 0.25, 0.0018], ["Pd", "2a", 0.25, 0.25, 0.6664], ["In", "2b", 0.25, 0.75, 0.502], ["In", "2b", 0.25, 0.75, 0.8243], ["Sn", "2b", 0.25, 0.75, 0.1729]], "relaxed_in": "r²SCAN", "starting_structure": "a calculated one from the Alexandria database"}, "ground_state": {"method": "r²SCAN", "program": "dft", "energy_above_hull_meV_per_atom": 50, "magnetic_order": "none"}, "notes_on_the_results": {"notes": ["By Löwdin's projections, Sn's valence shell holds 1.36 s and 2.57 p electrons, of which the p orbital along the axis of Vzz holds 0.80 electrons, and the two across it 0.88 each on average. These counts move charge from anions to cations, so they compare only between sites with like neighbours, and to about 0.03 electron. In our tests an imbalance of under 0.2 electron followed the gradient poorly. In a few test crystals an s electron was worth about +3.6 mm/s of shift, and a p electron −0.4."]}, "run_times": {"this_property": ["r²SCAN single point with electric field gradients, 2 runs (10 atoms): 18 s (896 k-points) and 23 s (1,872 k-points) on 16 vCPUs (AMD EPYC).", "r²SCAN single point (10 atoms, 448 k-points): 37 s on 4 vCPUs (AMD EPYC).", "Together these used 13 vCPU-minutes."]}}